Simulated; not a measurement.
{"property": "binding of a point defect to a dislocation", "host": "ZnS", "host_structure": "zinc-blende", "dislocation": "30° Shockley partial", "burgers_vector": "1/6⟨112⟩, 2.20 Å long", "line": "⟨110⟩", "glide_plane": "{111}", "core": "Zn core", "form": "glide set, unreconstructed", "defect": "interstitial Li", "series": ["Interstitials at the 30° Shockley partial (Zn core) in ZnS, by defect", "Interstitial Li at the dislocations of ZnS, by dislocation"], "definition": "The defect's energy in the perfect crystal less that at its best place found at the core, each over the same cell without it, so that a positive value means attraction. The defect is defined by the atoms added and removed, and may take any shape. The main value has the Fermi level at the middle of each method's own gap, and on each side the charge that HSE06 makes stable there, among those found. The cores' own bands keep their filling.", "cell": "A periodic cell of 576 atoms, 15.2 Å long along the line, has two straight dislocations of opposite sign, joined by a ribbon of intrinsic stacking fault. Each lies 18 Å from the nearest other, and the cell was strained to cancel its mean stress, except along the line. The two cores are chemically unlike, and can carry opposite charges, which shifts each one's electrostatic potential. One dislocation takes the defect.", "method": "Plane-wave PAW DFT in our DFT code, at 0 K, with no vibrations or spin–orbit coupling. Every run has a cutoff of 330 eV (the middle of its fade, and below the program's default for many elements) and Gaussian smearing of 0.01 eV. r²SCAN relaxed the structures, at its own lattice. The values in HSE06 and a dielectric-dependent r²SCAN hybrid (18.4% exact exchange, which is 1/ε∞ in r²SCAN) are single points on those. Each supercell's energy follows our DFT code's search for lower electronic states, magnetic ones included. The reference is a perfect supercell of 576 atoms with the same length along the line. Forces are under 0.02 eV/Å, at the k-point (¼, ¼, ¼). Charged cells have Kumagai and Oba's correction, with r²SCAN's static permittivity (a mean of 8.5), and the two cells are aligned by the potential at the atoms farthest from the cores. A charge counts only where our own test finds its carriers bound to the defect, and not spread through the cell or along a core. A carrier that only a hybrid's own relaxation would trap is missed.", "search": "At the core the learned potential PET-MAD made 96 relaxations, from unlike hollows and other places and from random leaps. At each charge of the main search another learned potential relaxed 76 starts. In 176 more in all, the interstitial had changed places with a near atom. DFT relaxed 29 structures: the lowest of those, and at other charges its own lowest and some with a bond opened, and some for their likeness to the crystal's best. The perfect crystal was searched likewise, with 6 in DFT.", "known_errors": "This kind of calculation missed its small check against measurements. In Si, r²SCAN binds neutral O 44% and neutral B 90% more strongly than measured, and neutral Au 53% more weakly, though measurements average over sites. A weaker check of sites, mostly against images of nitride alloys, passed with 9 of 10: in eight cases in GaN, AlN and diamond (four from one experiment) r²SCAN puts the solute on the observed side of the core, as its size alone would, and in GaN it picks the dislocation that gathers more Al, but not the one that gathers more Mg. Binding energies in other hosts, and the charge levels, are unchecked. In 15 repeats, a cell with 1.8 times the atoms changed r²SCAN's binding by 0.025 eV (3%) on average, and by up to 0.08 eV (20%) for a charged dopant in GaAs. In 5, a longer line changed it by 0.016 eV (1%) on average. In 29 random cases, two searches from different seeds, one twice as wide and neither with exchanges of atoms, gave main values within 0.05 eV in 25. For a vacancy and an interstitial in SiC they differed by 0.6 and 0.7 eV (19 and 66%). In 6 cases the energy at some charge differed by over 0.1 eV, so the other charges and the levels are less sure. On 67 bindings in 14 semiconductors, r²SCAN in VASP differed by 0.024 eV (2%) on average, and at most by 0.18 eV (43%), for Cu in InP. That leaves out five in which VASP ended in another spin state, and those in which it gave no value. In 58 tests of r²SCAN, PBEsol and RPBE on small cells, these settings gave forces within 0.5% of those at 600 eV with the default cores.", "doubts": ["A charged defect's binding here includes the electrostatic potential of a charged line, which depends on the distance to the other core, and in a real crystal on its screening.", "Some of these results are doubtful; see the notes after them."], "charge": {"at_the_core": 1, "in_the_perfect_crystal": 1}, "binding_energy_eV": {"r²SCAN": -0.21, "HSE06": -0.23, "dielectric-dependent r²SCAN hybrid": -0.23}, "agreement": "All find repulsion. They span 0.02 eV, or 9% of their mean size.", "by_charge": {"+3": {"r²SCAN at the core": "changes the other dislocation's bonds, probably by passing carriers to it", "r²SCAN in the perfect crystal": "leaves holes in a band"}, "+1": {"r²SCAN at the core": "4 S + 6 Zn at 2.41–2.99 Å, 0.0 μB", "r²SCAN in the perfect crystal": "4 S + 6 Zn at 2.33–2.81 Å, 0.0 μB", "binding_eV": {"r²SCAN": -0.21, "HSE06": -0.23}}, "0": {"r²SCAN at the core": "4 S + 6 Zn at 2.41–3.00 Å, 1.0 μB", "r²SCAN in the perfect crystal": "leaves electrons in a band"}, "−1": {"r²SCAN at the core": "4 S + 3 Zn at 2.38–2.94 Å, 0.0 μB", "r²SCAN in the perfect crystal": "leaves electrons in a band"}, "−3": {"r²SCAN at the core": "4 S + 5 Zn at 2.62–3.25 Å, 0.0 μB, but not stable while the clean core is neutral, so the core itself may hold these carriers", "r²SCAN in the perfect crystal": "not calculated"}}, "charge_levels": {"about": "Transitions between the charges that count, in eV above the perfect crystal's valence edge, so with no shallow, hydrogen-like ones. HSE06 has only the charges that r²SCAN makes stable, or nearly so, in or near its gap, at the core or in the crystal. The core's are given only within the window in which the clean core stays neutral, as judged by the clean array's bands and by opening or forming a bond to trap two carriers, with like trials of one.", "r²SCAN": {"crystal's_gap": 2.71, "in_the_perfect_crystal": "none found", "window": [0.99, 1.88], "at_the_core": {"+1/−1": 1.57}, "binding_eV_with_the_Fermi_level_at_the_window's_ends": [-0.21, 0.41]}, "HSE06": {"crystal's_gap": 3.38, "in_the_perfect_crystal": "none found", "window": [1.05, 2.42], "at_the_core": {"+1/−1": 2.11}, "binding_eV_with_the_Fermi_level_at_the_window's_ends": [-0.23, 0.38]}}, "by_place": {"about": "r²SCAN's binding at each unlike place that it relaxed, with the charge +1 there and in the perfect crystal.", "columns": ["x from the core's middle (Å)", "y", "the clean site's volume (% over the crystal's)", "nearest atoms", "binding (eV)"], "rows": [[7.6, 1.1, 0.4, "4 S + 6 Zn at 2.41–2.99 Å", -0.21], [-2.7, -4.8, 2.0, "4 S + 6 Zn at 2.33–2.86 Å", -0.25], [0.0, 4.7, -1.2, "4 S + 6 Zn at 2.31–2.84 Å", -0.37], [4.2, -2.1, 2.2, "5 S + 6 Zn at 2.45–3.05 Å", -0.41], [1.8, -5.6, 1.7, "4 Zn + 6 S at 2.51–2.76 Å", -0.56], [-2.1, 1.5, -0.6, "4 S + 5 Zn at 2.30–2.87 Å", -0.59], [-0.4, -1.7, 4.9, "4 S + 3 Zn at 2.33–2.89 Å", -0.64], [0.5, -2.0, 5.4, "5 S + 4 Zn at 2.54–3.12 Å", -0.64]]}, "structures_in_r²SCAN": {"about": "Of the main states. Atoms are given in Å from the guest, with z along the line, and at the core y normal to {111}. The crystal's nearest neighbours are 2.33 Å apart. An interstitial's clean site is the six nearest atoms of the clean cell. A Löwdin charge depends on its basis, and suits only a comparison of the two places.", "clean_core": {"period_ang": 3.81, "in_7.62_ang_of_line": {"rings_of_3_4_5_or_7_atoms": {}, "atoms_without_their_four_usual_neighbours": {"Zn bonded to 3 S": 2}}, "shortest_and_longest_bonds_ang": {"Zn–S": [2.24, 2.41]}, "least_and_greatest_bond_angle_deg": [95, 126]}, "at_the_core": {"ang_from_the_core's_middle": 7.7, "side": "the extra half-plane's (compressed)", "clean_site's_Voronoi_volume_percent_over_the_crystal's": 0.4, "electron's_potential_energy_at_the_clean_site_over_the_far_atoms'_eV": -0.14, "nearest_atoms": "4 S + 6 Zn at 2.41–2.99 Å", "host_atoms_that_moved_over_0.3_bonds": 0, "Lowdin_charge_e": 0.6, "moment_added_to_the_cell_muB": 0.0, "charge_correction_eV": 0.09, "atoms": ["Li 0.00 0.00 0.00", "S -1.10 1.07 -1.86", "S 2.18 1.06 -0.04", "S -1.10 1.05 1.92", "Zn 2.21 -1.34 -0.21", "Zn -1.32 -1.34 1.88", "S 0.91 -2.01 1.68", "Zn -1.29 -1.30 -2.14", "Zn -2.22 1.94 0.05", "Zn 1.15 1.93 1.92", "Zn 1.15 1.93 -1.98", "S 0.92 -2.02 -2.08", "S -2.35 -2.04 -0.15"]}, "in_the_perfect_crystal": {"nearest_atoms": "4 S + 6 Zn at 2.33–2.81 Å", "host_atoms_that_moved_over_0.3_bonds": 0, "Lowdin_charge_e": 0.6, "moment_added_to_the_cell_muB": 0.0, "charge_correction_eV": 0.09, "atoms": ["Li 0.00 0.00 0.00", "S -1.10 0.78 -1.91", "S 0.01 -2.33 0.00", "S -1.10 0.78 1.91", "S 2.20 0.78 0.00", "Zn -1.14 -1.62 -1.98", "Zn -1.14 -1.62 1.98", "Zn -2.29 1.62 0.00", "Zn 1.15 1.62 -1.98", "Zn 1.15 1.62 1.98", "Zn 2.30 -1.62 0.00"]}}, "notes_on_the_results": {"doubts": ["The defect is hardly bound or is repelled, so the value is only that of the best place tried, 8 Å from the core's middle, and would tend to zero farther out."]}, "run_times": ["r²SCAN relaxation of the host alone in the dipole's cell, with a search for lower electronic states, in our DFT code (576 atoms): 43 s on one H100.", "a search of a defect's sites and shapes, with the learned potential PET-MAD, 2 runs (576 atoms): 319 to 460 s each on 16 vCPUs (AMD EPYC 9755).", "r²SCAN relaxation of the defect in the dipole's cell, with a search for lower electronic states, in our DFT code, 29 runs (577 atoms): 40 to 360 s each on one H100.", "relaxations with a learned potential, and not DFT, 13 runs (577 atoms): 5 to 23 s each on one shared H100.", "r²SCAN relaxation of the host after the guest has left, in the dipole's cell, with a search for lower electronic states, in our DFT code, 5 runs (576 atoms): 47 to 63 s each on one H100.", "HSE06 single point of the defect in the dipole's cell, with a search for lower electronic states, in our DFT code, 5 runs (577 atoms): 88 to 94 s each on one H100.", "HSE06 single point of the host alone in the dipole's cell, with a search for lower electronic states, in our DFT code (576 atoms): 93 s on one H100.", "r²SCAN relaxation of carriers that the clean core traps, in the dipole's cell, with a search for lower electronic states, in our DFT code, 6 runs (576 atoms): 62 to 359 s each on one H100.", "HSE06 single point of carriers that the clean core traps, in the dipole's cell, with a search for lower electronic states, in our DFT code, 3 runs (576 atoms): 88 to 90 s each on one H100.", "dielectric-dependent r²SCAN hybrid single point of the defect in the dipole's cell, with a search for lower electronic states, in our DFT code (577 atoms): 126 s on one H100.", "dielectric-dependent r²SCAN hybrid single point of the host alone in the dipole's cell, with a search for lower electronic states, in our DFT code (576 atoms): 127 s on one H100.", "r²SCAN relaxation of the host alone in the perfect supercell, with a search for lower electronic states, in our DFT code (576 atoms): 36 s on one H100.", "r²SCAN relaxation of the defect in the perfect supercell, with a search for lower electronic states, in our DFT code, 6 runs (577 atoms): 40 to 49 s each on one H100.", "HSE06 single point of the defect in the perfect supercell, with a search for lower electronic states, in our DFT code (577 atoms): 90 s on one H100.", "HSE06 single point of the host alone in the perfect supercell, with a search for lower electronic states, in our DFT code (576 atoms): 92 s on one H100.", "dielectric-dependent r²SCAN hybrid single point of the defect in the perfect supercell, with a search for lower electronic states, in our DFT code (577 atoms): 126 s on one H100.", "dielectric-dependent r²SCAN hybrid single point of the host alone in the perfect supercell, with a search for lower electronic states, in our DFT code (576 atoms): 130 s on one H100."]}